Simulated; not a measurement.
{"formula": "Tl2AgPaTe4", "space_group": "P2/m", "property": "relaxed structure and formation energy", "method": {"name": "r²SCAN+rVV10", "program": "dft", "known_error": "On compounds of Pa to Cm in our tests, with or without rVV10, it missed over 50 measured formation enthalpies by 0.07 to 0.08 eV per atom and 147 volumes by 2.2% on average. Its competing phases and elements may have used any of our builds. Put on one zero, their energies agreed within 0.13 meV per atom in nine of ten, but about one magnetic run in fifty ended in another state."}, "notes": ["A learned potential took the relaxation's first steps, and DFT finished it. No distortion of lower symmetry was looked for, except any that an order of spins or orbitals brings, so the crystal may be unstable against one.", "The values with spin–orbit coupling rest on a further run, with no atom moved. All the others leave it out. With Pa to Cm we haven't tested the coupling's effect on the formation energy against measurement, and it can differ much between functionals and between programs.", "The hull is built from a list of measured and predicted phases of these elements, in the same method. Most of those were relaxed by a learned potential and then loosely by DFT, which in a few left the potential's cell as it was.", "In our tests the cohesive energies of 22 transition metals missed by 0.4 eV per atom on average, and a compound carries its elements' errors in proportion.", "In our tests the cohesive energies of Th to Cm missed by up to 1 eV per atom.", "Without spin–orbit coupling, which lowers free atoms of Tl, Pb, Bi and Po, the cohesive energy is too high.", "A label such as Tl1 counts that element's sites, in the structure's order.", "The formation energy is relative to hcp Tl, fcc Ag, tetragonal Pa and trigonal Te.", "Our list of phases has no other structure of this formula, so none was compared.", "Few compounds of Pa have been made, so a missing competing phase is likelier than usual.", "Protactinium has no stable isotope, so this crystal is radioactive.", "Its two gaps alone don't show whether spin–orbit coupling has inverted the bands.", "r²SCAN+rVV10 puts Cu's and Ag's filled d levels too high, so such a compound's gap is typically 0.6 to 1.1 eV too narrow, and can close.", "With spin–orbit coupling a gap in r²SCAN+rVV10 is usually too narrow, unless the bands are inverted, so it needn't be nearer the real one than the gap without."], "caution": "Some of these results are doubtful; see the notes after them.", "structure": {"cell": {"a": 7.221, "b": 4.437, "c": 8.52, "beta": 107.69}, "sites": [["Tl", "1a", 0, 0, 0], ["Tl", "1e", 0.5, 0.5, 0], ["Ag", "1f", 0, 0.5, 0.5], ["Pa", "1g", 0.5, 0, 0.5], ["Te", "2m", 0.2442, 0, 0.7109], ["Te", "2n", 0.2642, 0.5, 0.2844]], "relaxed_in": "r²SCAN+rVV10", "before_relaxation": {"source": "a calculated one from the Alexandria database", "space_group": "P2/m", "cell": {"a": 7.34, "b": 4.477, "c": 8.601, "beta": 107.79}, "sites": [["Tl", "1a", 0, 0, 0], ["Tl", "1e", 0.5, 0.5, 0], ["Ag", "1f", 0, 0.5, 0.5], ["Pa", "1g", 0.5, 0, 0.5], ["Te", "2m", 0.2433, 0, 0.7073], ["Te", "2n", 0.2688, 0.5, 0.2862]]}}, "values": {"formation_energy_eV_per_atom": -0.542, "energy_above_hull_meV_per_atom": 54, "cohesive_energy_eV_per_atom": 3.64, "band_gap_eV": 0.29, "gap_is_direct": false, "least_direct_gap_eV": 0.36, "density_g_per_cm3": 8.03, "volume_Å3_per_atom": 32.51, "magnetic_order": "none", "formation_energy_with_spin_orbit_eV_per_atom": -0.521, "band_gap_with_spin_orbit_eV": 0.12, "least_direct_gap_with_spin_orbit_eV": 0.2, "dimensions_of_bonding": 3, "is_polar": false, "nearest_neighbours_Å": {"Pa–Te": 2.94, "Ag–Te": 3.02, "Tl–Te": 3.36}, "neighbours": {"Tl1": "6 Te (4 at 3.41 and 2 at 3.44 Å) [TlTe₆ octahedron, angles 78 to 102°]", "Tl2": "6 Te (2 at 3.36 and 4 at 3.41 Å) [TlTe₆ octahedron, angles 76 to 104°]", "Ag": "6 Te (2 at 3.02 and 4 at 3.05 Å) [AgTe₆ octahedron, angles 87 to 93°]", "Pa": "6 Te (2 at 2.94 and 4 at 3.05 Å) [PaTe₆ octahedron, angles 87 to 93°]", "Te1": "1 Pa at 2.94 Å, 2 Ag at 3.05 Å and 3 Tl (2 at 3.41 and 1 at 3.44 Å)", "Te2": "1 Ag at 3.02 Å, 2 Pa at 3.05 Å and 3 Tl (1 at 3.36 and 2 at 3.41 Å)"}, "lowest_mixture_of_other_formulas": [{"formula": "Tl2Ag2PaTe4", "space_group": "C2/m", "share_of_atoms": 0.45, "formation_energy_eV_per_atom": -0.551, "structure_is_from": "Alexandria"}, {"formula": "PaTe3", "space_group": "P2_1/m", "share_of_atoms": 0.2, "formation_energy_eV_per_atom": -0.881, "structure_is_by_analogy": true}, {"formula": "Tl5Te3", "space_group": "I4/mcm", "share_of_atoms": 0.2, "formation_energy_eV_per_atom": -0.338, "structure_is_from": "the Materials Project"}, {"formula": "TlAgPaTe3", "space_group": "Cmcm", "share_of_atoms": 0.15, "formation_energy_eV_per_atom": -0.697, "structure_is_from": "OQMD"}], "energy_above_that_mixture_meV_per_atom": 54}, "notes_on_the_results": {"notes": ["With a gap as narrow as this crystal's, r²SCAN+rVV10 can put the wrong valley lowest, as it does in Ge.", "Through its 6 Te, Tl1 shares edges with 6 Tl, 4 Ag and 2 Pa, and corners with 6 Pa. Through its 6 Te, Tl2 shares edges with 6 Tl, 2 Ag and 4 Pa, and corners with 6 Ag. Through its 6 Te, Ag shares edges with 6 Tl, 2 Ag and 4 Pa, and corners with 6 Tl. Through its 6 Te, Pa shares edges with 6 Tl, 4 Ag and 2 Pa, and corners with 6 Tl.", "No lower state came from starting with parallel or opposed spins.", "The band gap is indirect, from a point near k = (0.25, 0.15, 0.21) to a point near k = (0.5, 0.38, −0.5). The least direct gap lies at the zone-boundary point k = (0.5, 0.5, −0.5). Here k is in the reciprocal axes of the conventional cell."]}, "run_times": {"relaxation_and_ground_state": ["The learned potential PET-MAD, first guess at the structure, which DFT may not use (8 atoms): 10 s on 4 vCPUs (AMD EPYC).", "r²SCAN+rVV10 single point, 9 runs (8 atoms): from 8 s (50 k-points, light settings) to 18 s (50 k-points, spin-polarised, light settings) on 4 vCPUs (Intel Xeon), summing to 1.9 min.", "r²SCAN+rVV10 single point, 8 runs: from 5 s to 16 s (both of those: 16 atoms, 24 k-points, spin-polarised, light settings) on 16 vCPUs, summing to 90 s.", "r²SCAN+rVV10 relaxation, 2 runs (8 atoms): 13 s (140 k-points, 4 steps) and 20 s (72 k-points, 8 steps) on 16 vCPUs (Intel Xeon).", "r²SCAN+rVV10 single point with band energies, 2 runs (8 atoms, 96 k-points): 12 s (bands at 165 k-points) and 14 s (bands at 64 k-points) on 16 vCPUs (Intel Xeon).", "r²SCAN+rVV10 single point with band energies (8 atoms, 96 k-points, bands at 15 k-points): 16 s on 4 vCPUs (Intel Xeon).", "r²SCAN+rVV10+SOC single point with band energies, 2 runs (8 atoms, 50 k-points): 19 s (bands at 14 k-points) and 33 s (with a search for the band edges over many further k-points) on 16 vCPUs (Intel Xeon).", "Together these used 63 vCPU-minutes."]}}